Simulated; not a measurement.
{"formula": "BaPdSi4", "space_group": "C2/m", "property": "plasma frequency and Fermi velocity", "method": {"name": "r²SCAN", "program": "The DFT code and BoltzTraP2 26.3.1", "known_error": "In our tests on 28 metals, its plasma frequencies missed the measured ones by 13% in the median and were mostly too high, most of all in the magnets Fe and FeSn, at 1.7 and 2.6 times the measured."}, "notes": ["BoltzTraP2 interpolated the bands from 1796 irreducible k-points. The sums over the Fermi surface are at 300 K, without spin–orbit coupling. The plasma frequency is Drude's, unscreened. All electrons are taken to have one mean free path λ, which isn't calculated. Correlations that make electrons heavier are left out."], "structure": {"cell": {"a": 10.877, "b": 6.078, "c": 8.587, "beta": 120.07}, "sites": [["Ba", "4i", 0.1797, 0, 0.7759], ["Pd", "4i", 0.4715, 0, 0.1998], ["Si", "4g", 0, 0.2325, 0], ["Si", "4i", 0.2176, 0, 0.1879], ["Si", "8j", 0.1379, 0.2039, 0.3701]], "relaxed_in": "r²SCAN", "starting_structure": "a calculated one from the Alexandria database"}, "values": {"plasma_frequency_eV": 2.64, "rms_fermi_velocity_1e5_m_per_s": 6.11, "resistivity_times_mean_free_path_1e-16_ohm_m2": 45.1, "lowest_plasma_frequency_eV": 1.61, "highest_plasma_frequency_eV": 3.12, "resistivity_times_mean_free_path_along_best_axis_1e-16_ohm_m2": 34.1, "resistivity_times_mean_free_path_along_worst_axis_1e-16_ohm_m2": 101}, "ground_state": {"method": "r²SCAN", "program": "dft", "energy_above_hull_meV_per_atom": 95, "magnetic_order": "none"}, "notes_on_the_results": {"notes": ["The plasma frequency is 3.12 eV at 9° from the normal to the ab plane, 2.94 along b and 1.61 at 9° from a, with a root mean square of 2.64. On their own k-mesh, these sums have 0.15 states per eV and atom at the Fermi level.", "The resistivity times λ is 34.1 × 10⁻¹⁶ Ω m² along b, 36.5 at 10° from the normal to the ab plane and 101 at 10° from a, with a harmonic mean of 45.1."]}, "run_times": {"this_property": ["r²SCAN single point with band energies, 8 runs (12 atoms, 196 k-points): from 7 s (bands at 93 k-points) to 27 s (bands at 898 k-points) on 16 vCPUs, summing to 2.3 min.", "BoltzTraP2, band interpolation and Boltzmann transport, 4 runs (12 atoms, 4 bands): from 4 s (93 irreducible k-points) to 18 s (1,796 irreducible k-points) on 4 vCPUs (AMD EPYC), summing to 32 s.", "Together these used 39 vCPU-minutes."]}}